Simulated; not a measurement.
{"subject": "Diffusion of one Cu adatom on Au(111)", "series": ["Adatoms on Au(111), in which the adatom changes", "Cu adatoms on metals' close-packed faces, in which the substrate's metal changes"], "substrate": "The cell has Au₆₄ and one adatom, in 11.60 × 11.60 Å at 60°, and is 22.6 Å high. It was cut from the fcc crystal (a = 4.101 Å in r²SCAN+rVV10), with close-packed rows along x, and its lowest 32 atoms are held. The clean slab was relaxed in each semilocal method, also from one random shake, which found nothing lower by over 0.02 eV. No other reconstruction was tried, whatever the real face does.", "method": {"r²SCAN+rVV10": "Plane-wave PAW in the DFT code, with a cutoff of 450 eV (the middle of a smooth one), 3 × 3 k-points centred on Γ, Gaussian smearing of 0.15 eV extrapolated to zero, and a dipole correction. Sites and saddles were run without spin, unless a test of each found a lower magnetic state. Each site and saddle is converged to 0.03 eV/Å on DFT's own forces, and each saddle's DFT curvature along its path is negative or nearly zero, unless a doubt says otherwise. Forces had an SCF tolerance of 1e-6 eV an atom, which is looser than the default. Each energy had the default, and the program's search for lower electronic states.", "PBEsol": "Converged in the same way at its own lattice constant (-0.4%), with a cutoff of 420 eV. Its points began at r²SCAN+rVV10's, and it had no search of its own for other sites or paths.", "RPBE": "Converged in the same way at its own lattice constant (+2.4%), with a cutoff of 420 eV. Its points began at r²SCAN+rVV10's, and it had no search of its own for other sites or paths.", "search": "The learned potential PET-MAD-S v1.6.0, corrected to this case's 9 r²SCAN+rVV10 points, proposed the structures. From 6 unlike places it found 2 sites and traced 1 path between sites, and 4 exchanges with one surface atom, of which DFT followed the lowest if it came within about 0.6 eV of the hops. Every energy here is DFT's, but which sites a saddle joins, and the stability of each point in other directions, rest on that corrected potential. An exchange that DFT didn't follow can still end far below the adatom's lowest site.", "left_out": "The energies have no zero-point or thermal part, and no spin–orbit coupling. The cell is neutral, and the surface has no defects but those named."}, "known_errors": ["Against 87 measured barriers on flat faces, mostly of metals, r²SCAN+rVV10's median error is 26% (0.08 eV), more often too high than too low, which misses our mark of 20%. Between cases that share an adatom or a substrate and differ by over 0.1 eV, it has the right order in 169 of 186 pairs, with a mean error of 47% of the mean difference. The measurements have errors too, and those of different laboratories sometimes differ severalfold. On the 67 that all three have, the median errors are 25% in r²SCAN+rVV10, 26% in PBEsol and 19% in RPBE.", "Against 26 measured adsorption energies of metal atoms, nearly all on metals, r²SCAN+rVV10's median error is 26% (0.53 eV; always guessing the measured median gives 15%), and it binds too strongly in 21. That misses our mark of 10%.", "A harder search from other starts, begun on another potential, was made for 24 random cases of this sort. It changed none of 31 barriers by over 0.03 eV, and 2 more had a value in only one of the searches. Rearranged structures are only met by chance, and it met one over 0.1 eV below the usual search's lowest in 1 of those cases. In one its lowest site was 1.6 eV (20%) higher.", "In 15 random cases on flat metals, two more layers with a finer k-mesh and more vacuum changed barriers by a mean of 0.01 eV (2% of their mean size) and at most 0.03 eV, and adsorption energies by a mean of 0.04 eV (1% or less of their mean size) and at most 0.14 eV. In 1 case the larger cell gave no barrier. In one more the two cells' lowest sites were unlike structures, 2.8 eV apart.", "In 11 random cases on flat metals, a wider cell changed barriers by a mean of 0.01 eV (3% of their mean size) and at most 0.07 eV, and adsorption energies by a mean of 0.04 eV (1% of their mean size) and at most 0.11 eV. In one more the two cells' lowest sites were unlike structures, 1.1 eV apart."], "meanings": "An adsorption energy is from the clean slab and the free atom, and is negative where the atom binds. A barrier for hopping is the highest saddle on the lowest route that was found from the adatom's lowest site to a copy of it, less that site's energy. A structure counts as rearranged, and not as a site, if an atom of the slab has left its place, or if the adatom lies over 2 Å below where it would touch the slab from above (by covalent radii).", "energies_eV": {"barrier for hopping, in the easiest direction": {"r²SCAN+rVV10": 0.123, "PBEsol": 0.136, "RPBE": 0.102}, "adsorption energy": {"r²SCAN+rVV10": -3.052, "PBEsol": -3.033, "RPBE": -2.183}}, "agreement_between_methods": ["The barrier for hopping spans 0.034 eV among these 3 methods, or 28% of their mean size.", "The adsorption energy spans 0.869 eV among these 3 methods, or 32% of their mean size.", "They agree on the sign of each energy that more than one of them gives."], "rates_per_second": {"about": "At 25, 100, 250 and 400 °C, for crossing one copy of that saddle from the site that its barrier counts from, by transition-state theory with no tunnelling or recrossing. Every method takes r²SCAN+rVV10's prefactors, which treat the adatom alone, on a held slab, as a quantum harmonic oscillator. The prefactors haven't been checked against measurements, and an error of 0.1 eV in a barrier changes a rate 49-fold at 25 °C and 5.6-fold at 400 °C.", "hopping, in the easiest direction": {"prefactor": "2.6e12, 2.6e12, 2.6e12, 2.6e12 (from vibrations of 3.5, 3.5 and 5.5 THz at the site, and 4.7 and 5.5 THz across the saddle)", "note": "The barrier is under 3 kT from 250 °C in r²SCAN+rVV10 and RPBE, and from 400 °C in PBEsol. The motion is then no longer by separate hops, and the rate is only a scale.", "r²SCAN+rVV10": "2.2e10, 5.7e10, 1.7e11, 3.1e11", "PBEsol": "1.3e10, 3.8e10, 1.3e11, 2.5e11", "RPBE": "5.0e10, 1.1e11, 2.7e11, 4.5e11", "fastest_over_slowest": "3.8, 2.9, 2.1, 1.8"}}, "routes_in_r²SCAN+rVV10": {"barrier for hopping, in the easiest direction": "Routes of this height span the whole plane. On the corrected potential one of them has 2 moves, of 1.7 and 1.7 Å, and advances by (1.4, -2.5) Å."}, "sites_and_saddles_in_r²SCAN+rVV10": {"lowest site": {"place": "an fcc hollow (above no atom of the second layer)", "nearest_neighbours_A": "3 Au at 2.49", "height_over_the_clean_slab's_outermost_atom_A": 1.77, "most_displaced_atom_of_the_slab": "Au, by 0.09 Å", "adatom's_Bader_charge_e": 0.31, "adatom's_Hirshfeld_moment_muB": 0.0, "change_in_the_work_function_eV": -0.39, "atoms_around_the_adatom_A": "Cu 0.00 0.00 0.00; Au 1.53 -0.88 -1.76; Au 0.00 1.76 -1.76; Au -1.53 -0.88 -1.76; Au 2.90 1.68 -1.78; Au 0.00 -3.36 -1.78; Au -2.91 1.68 -1.78"}, "saddle of the hop": {"energy_over_the_lowest_site_eV": 0.123, "place": "a bridge", "nearest_neighbours_A": "2 Au at 2.44, 1 Au at 2.82, 1 Au at 2.91", "height_over_the_clean_slab's_outermost_atom_A": 1.72, "most_displaced_atom_of_the_slab": "Au, by 0.22 Å", "adatom's_Bader_charge_e": 0.31, "adatom's_Hirshfeld_moment_muB": 0.0, "change_in_the_work_function_eV": -0.36, "adatom's_rough_share_of_the_motion_along_the_path": 0.92, "atoms_around_the_adatom_A": "Cu 0.00 0.00 0.00; Au -0.88 1.40 -1.79; Au 0.78 -1.46 -1.79; Au 2.02 1.16 -1.59; Au -2.11 -1.22 -1.59; Au 0.67 0.38 -4.10"}, "other site 1": {"energy_over_the_lowest_site_eV": 0.029, "place": "an hcp hollow (above an atom of the second layer)", "nearest_neighbours_A": "3 Au at 2.50", "height_over_the_clean_slab's_outermost_atom_A": 1.79, "most_displaced_atom_of_the_slab": "Au, by 0.08 Å", "adatom's_Bader_charge_e": 0.31, "adatom's_Hirshfeld_moment_muB": 0.0, "change_in_the_work_function_eV": -0.4, "atoms_around_the_adatom_A": "Cu 0.00 0.00 0.00; Au 1.52 0.88 -1.78; Au 0.00 -1.75 -1.78; Au -1.52 0.88 -1.78; Au 2.91 -1.68 -1.78; Au 0.00 3.36 -1.79; Au -2.91 -1.68 -1.79; Au 0.00 0.00 -4.17"}}, "clean_surface": {"work_function_eV": {"r²SCAN+rVV10": 5.18, "PBEsol": 5.23, "RPBE": 4.95}, "top_layer's_d_band_centre_from_the_Fermi_level_eV": {"r²SCAN+rVV10": {"Au": -3.71}}}, "free_atom": {"moment_muB": {"r²SCAN+rVV10": 1.0, "PBEsol": 1.0, "RPBE": 1.0}}, "run_times": ["r²SCAN+rVV10 relaxation of a bulk metal in the DFT code (1 atoms): 8 s on 8 vCPUs (AMD EPYC).", "r²SCAN+rVV10 relaxation of a clean slab (64 atoms): 400 s on 16 vCPUs (AMD EPYC).", "search for sites and paths on the learned potential PET-MAD-S v1.6.0 (65 atoms): 248 s on 8 vCPUs (AMD EPYC).", "r²SCAN+rVV10 single points that steer the search in the DFT code, 2 runs (65 atoms): 66 to 319 s each on 16 vCPUs (Intel Xeon, Intel Xeon 6975P-C).", "search for sites and paths on the learned potential PET-MAD-S v1.6.0, corrected to the DFT points so far, 2 runs (65 atoms): 221 to 223 s each on 8 vCPUs (AMD EPYC, Intel Xeon).", "r²SCAN+rVV10 points that settle a minimum, and its search for lower states, in the DFT code, 2 runs (65 atoms): 672 to 1,026 s each on 16 vCPUs (Intel Xeon 6975P-C, Intel Xeon Platinum 8375C).", "r²SCAN+rVV10 points that settle a saddle, and its search for lower states, in the DFT code (65 atoms): 746 s on 16 vCPUs (Intel Xeon 6975P-C).", "r²SCAN+rVV10 single point of a clean slab, with the search for lower states, in the DFT code (64 atoms): 299 s on 16 vCPUs (AMD EPYC).", "r²SCAN+rVV10 states of a free atom in the DFT code (1 atoms): 31 s on 8 vCPUs (AMD EPYC).", "r²SCAN+rVV10 single points for the adatom's vibrations in the DFT code, 2 runs (65 atoms): 326 to 573 s each on 16 vCPUs (AMD EPYC, AMD EPYC 9755).", "PBEsol relaxation of a bulk metal in the DFT code (1 atoms): 7 s on 8 vCPUs (AMD EPYC).", "PBEsol relaxation of a clean slab, 2 runs (64 atoms): 18 to 185 s each on 16 vCPUs (AMD EPYC).", "PBEsol single point of a clean slab, with the search for lower states, in the DFT code (64 atoms): 193 s on 16 vCPUs (AMD EPYC).", "PBEsol states of a free atom in the DFT code (1 atoms): 11 s on 8 vCPUs (AMD EPYC).", "PBEsol points that settle a minimum, and its search for lower states, in the DFT code, 2 runs (65 atoms): 332 to 420 s each on 16 vCPUs (AMD EPYC 9755, Intel Xeon 6975P-C).", "PBEsol points that settle a saddle, and its search for lower states, in the DFT code (65 atoms): 1,275 s on 16 vCPUs (Intel Xeon).", "RPBE relaxation of a bulk metal in the DFT code (1 atoms): 7 s on 8 vCPUs (AMD EPYC).", "RPBE relaxation of a clean slab, 2 runs (64 atoms): 19 to 195 s each on 16 vCPUs (AMD EPYC).", "RPBE single point of a clean slab, with the search for lower states, in the DFT code (64 atoms): 187 s on 16 vCPUs (AMD EPYC).", "RPBE states of a free atom in the DFT code (1 atoms): 11 s on 8 vCPUs (AMD EPYC).", "RPBE points that settle a minimum, and its search for lower states, in the DFT code, 2 runs (65 atoms): 341 to 477 s each on 16 vCPUs (Intel Xeon).", "RPBE points that settle a saddle, and its search for lower states, in the DFT code (65 atoms): 513 s on 16 vCPUs (Intel Xeon)."]}